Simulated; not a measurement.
{"formula": "PuV3O9", "space_group": "C2/c", "property": "magnetic ordering temperature, exchange couplings and magnons", "method": {"name": "r²SCAN+U (U = 1 eV on Pu and 1 eV on V) fit to collinear orders' energies, with a classical Monte Carlo", "program": "The DFT code and UppASD 6.0.2", "known_error": "Our tests had too few crystals with such spins to give its error."}, "notes": ["The couplings are from the energies of collinear orders, with the relaxed crystal held. 12 runs were made, in cells of up to 52 atoms. The k-meshes have 24 to 45 points.", "The Curie–Weiss temperature is much rougher than an ordering temperature, and can have the wrong sign where couplings compete.", "With the same couplings, quantum spins S would have mean-field and Curie–Weiss temperatures (S + 1)/S times as large as these classical ones.", "With a U the couplings and magnons may still be too strong. Classical spins order too low, which can hide that in the temperature.", "The remaining notes are on the crystal's structure and ground state.", "The ground state's two gaps alone don't show whether spin–orbit coupling has inverted the bands.", "With spin–orbit coupling a gap in r²SCAN+U is usually too narrow, unless the bands are inverted, so it needn't be nearer the real one than the gap without.", "r²SCAN+U can choose the wrong magnetic order, or give one to a crystal that really has none."], "caution": "Some of these results are doubtful; see the notes after them.", "values": {"curie_temperature_K": null}, "structure": {"cell": {"a": 15.457, "b": 7.432, "c": 10.856, "beta": 126.59}, "sites": [["Pu", "4c", 0.25, 0.25, 0], ["V", "4e", 0, 0.4506, 0.25], ["V", "8f", 0.1071, 0.1038, 0.1707], ["O", "4a", 0, 0, 0], ["O", "8f", 0.0591, 0.3123, 0.1862], ["O", "8f", 0.0952, 0.4214, 0.8925], ["O", "8f", 0.1473, 0.0264, 0.8205], ["O", "8f", 0.2086, 0.1377, 0.1604]], "relaxed_in": "r²SCAN+U (U = 1 eV on Pu and 1 eV on V)", "starting_structure": "a calculated one from the Alexandria database"}, "ground_state": {"method": "r²SCAN+U", "program": "dft", "energy_above_hull_meV_per_atom": 29, "magnetic_order": "ferromagnetic"}, "notes_on_the_results": {"notes": ["Because of the f moments of Pu, none of the figures below is given as a value.", "They are fitted to E = −Σ J e·e over pairs of unit vectors, so a positive J favours parallel spins. There are 5 couplings, out to 8.6 Å, which take in those of longer bonds. Of the couplings, 2 are too small to tell from none, and taken as none. The fit misses the energies by 0.15 meV per spin, where those energies span 5.3 meV per spin. So large a misfit could hide weak couplings that matter, so the results are rough. The spins are Pu 5.0 μB, by the orders' net moments. Spin–orbit coupling is left out, and the functional describes the f moments of Pu badly, so what follows may be far from the truth.", "The chief couplings in meV, each with the first atom's number of such neighbours: Pu–Pu +1.07 (2 at 6.26 Å), +0.74 (4 at 6.58 Å), +0.24 (2 at 8.58 Å).", "All of one atom's couplings add up to: Pu +5.58 meV.", "In the model this order is stable against every small turn, so no spiral, canting or other order lies lower.", "In a classical Monte Carlo (UppASD) it orders at 16 K, against 22 K in mean field. The Curie–Weiss temperature is +22 K for these classical spins.", "Magnons, by UppASD's linear spin-wave theory without anisotropy: their band is 4.1 meV wide, and the stiffness D of ħω = Dq² is 16 meV Å², the geometric mean of three principal values that run from 9.5 to 21. That is an exchange stiffness A of 0.12 pJ/m.", "The remaining notes are on the crystal's structure and ground state.", "The ground state's moments on plutonium are the spins alone, without the orbital moments that spin–orbit coupling brings. The real moments on plutonium, and their order, may be quite different, or they may vanish."]}, "run_times": {"this_property": ["r²SCAN+U single point, 12 runs (spin-polarised): from 59 s (26 atoms, 45 k-points) to 9.8 min (52 atoms, 24 k-points) on 16 vCPUs (Intel Xeon), summing to 61 min.", "UppASD, classical Heisenberg Monte Carlo temperature scan with the model's ground state and spin waves (2 spins and 8 couplings per cell, supercells of some thousands of spins): 18 s on 16 vCPUs (AMD EPYC).", "Together these used 16 vCPU-hours."]}}